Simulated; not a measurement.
{"formula": "LaPdGa4", "space_group": "Cmcm", "property": "relaxed structure and formation energy", "method": {"name": "r²SCAN", "program": "dft", "known_error": "On alloys and other crystals with few anions or none in our tests, it missed measured formation enthalpies by 0.05 eV per atom and volumes by 1.5% on average. Its competing phases and elements may have used any of our builds. Put on one zero, their energies agreed within 0.13 meV per atom in nine of ten, but about one magnetic run in fifty ended in another state."}, "notes": ["A learned potential took the relaxation's first steps, and DFT finished it. No distortion of lower symmetry was looked for, except any that an order of spins or orbitals brings, so the crystal may be unstable against one.", "The hull is built from a list of measured and predicted phases of these elements, in the same method. Most of those were relaxed by a learned potential and then loosely by DFT, which in a few left the potential's cell as it was.", "In our tests the cohesive energies of 22 transition metals missed by 0.4 eV per atom on average, and a compound carries its elements' errors in proportion.", "The states at the Fermi level are averaged over about 0.1 eV.", "A label such as Ga1 counts that element's sites, in the structure's order.", "The formation energy is relative to double hcp La, fcc Pd (ferromagnetic in r²SCAN, unlike the real metal; the moments lower that metal by about 10 meV per Pd atom) and α-Ga.", "Our list of phases has no other structure of this formula, so none was compared."], "structure": {"cell": {"a": 4.36, "b": 15.918, "c": 6.679}, "sites": [["La", "4c", 0, 0.3829, 0.25], ["Pd", "4c", 0, 0.7221, 0.25], ["Ga", "4a", 0, 0, 0], ["Ga", "4c", 0, 0.5687, 0.25], ["Ga", "8f", 0, 0.1808, 0.0544]], "relaxed_in": "r²SCAN", "before_relaxation": {"source": "a calculated one from the Alexandria database", "space_group": "Cmcm", "cell": {"a": 4.413, "b": 16.109, "c": 6.766}, "sites": [["La", "4c", 0, 0.3819, 0.25], ["Pd", "4c", 0, 0.7225, 0.25], ["Ga", "4a", 0, 0, 0], ["Ga", "4c", 0, 0.5678, 0.25], ["Ga", "8f", 0, 0.1798, 0.0536]]}}, "values": {"formation_energy_eV_per_atom": -0.648, "energy_above_hull_meV_per_atom": 64, "cohesive_energy_eV_per_atom": 3.88, "band_gap_eV": 0.0, "states_at_fermi_level_per_eV_per_atom": 0.3, "unenhanced_sommerfeld_coefficient_mJ_per_K2_per_mol_of_atoms": 0.7, "density_g_per_cm3": 7.51, "volume_Å3_per_atom": 19.31, "magnetic_order": "none", "dimensions_of_bonding": 3, "is_polar": false, "nearest_neighbours_Å": {"Pd–Ga": 2.44, "Ga–Ga": 2.61, "La–Ga": 2.96}, "neighbours": {"La": "13 Ga at 2.96 to 3.47 Å and 2 Pd at 3.36 Å", "Pd": "7 Ga (1 at 2.44, 2 at 2.55 and 4 at 2.63 Å) and 2 La at 3.36 Å", "Ga1": "8 Ga (2 at 2.90, 4 at 2.96 and 2 at 3.34 Å) and 4 La at 3.32 Å [cuboctahedron]", "Ga2": "1 Pd at 2.44 Å, 8 Ga (4 at 2.96 and 4 at 3.11 Å) and 3 La (1 at 2.96 and 2 at 3.43 Å) [distorted cuboctahedron]", "Ga3": "3 Pd (1 at 2.55 and 2 at 2.63 Å), 6 Ga at 2.61 to 3.18 Å and 3 La (2 at 3.15 and 1 at 3.47 Å)"}, "lowest_mixture_of_other_formulas": [{"formula": "LaPdGa3", "space_group": "Cmcm", "share_of_atoms": 0.556, "formation_energy_eV_per_atom": -0.816, "structure_is_by_analogy": true}, {"formula": "LaPdGa6", "space_group": "P4/mmm", "share_of_atoms": 0.444, "formation_energy_eV_per_atom": -0.581, "structure_is_from": "the Materials Project"}], "energy_above_that_mixture_meV_per_atom": 64}, "notes_on_the_results": {"notes": ["The relaxed crystal is itself among the listed phases, one from Alexandria.", "No lower state came from starting with parallel spins."]}, "run_times": {"relaxation_and_ground_state": ["The learned potential PET-MAD, first guess at the structure, which DFT may not use (12 atoms): 17 s on 4 vCPUs (AMD EPYC).", "r²SCAN single point, 4 runs (12 atoms): from 13 s (160 k-points, light settings) to 18 s (160 k-points, spin-polarised, light settings) on 4 vCPUs (AMD EPYC), summing to 64 s.", "r²SCAN single point (12 atoms, 384 k-points): 8 s on 16 vCPUs (AMD EPYC).", "r²SCAN relaxation, 2 runs (12 atoms): 14 s (162 k-points, 6 steps) and 19 s (384 k-points, 4 steps) on 16 vCPUs (AMD EPYC).", "r²SCAN single point with band energies (12 atoms, 200 k-points, bands at 190 k-points): 15 s on 16 vCPUs (AMD EPYC).", "Together these used 20 vCPU-minutes."]}}